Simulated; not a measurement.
{"formula": "Ti4In5Al", "space_group": "P4/m", "property": "Bader charges", "method": {"name": "r²SCAN, with Bader's analysis of the density", "program": "our DFT code", "known_error": "In our tests on over 100 crystals, our DFT code's and VASP's mean charges of an element differed by 0.01 e in the median, and by about 0.3 e at most, in perchlorates, where our DFT code's match a calculation with all the electrons."}, "notes": ["Sites are numbered by element in the order of the structure's list, and are given only where an element's atoms differ by 0.05 e or more.", "A Bader charge is not an oxidation state: in a salt it's usually smaller, and in an alloy it also counts how the atoms share the space.", "Our own script averages the atoms' charges, and gives any maximum of the density on a bond between two like atoms of a non-metal or metalloid to those atoms.", "Electrons between the atoms, as in an electride, count as an atom's unless the density has a maximum there."], "caution": "The crystal's structure or ground state is in some doubt; see the notes after the results.", "structure": {"cell": {"a": 6.672, "c": 4.304}, "sites": [["Ti", "4j", 0.2088, 0.3856, 0], ["In", "1a", 0, 0, 0], ["In", "4k", 0.1136, 0.6812, 0.5], ["Al", "1d", 0.5, 0.5, 0.5]], "relaxed_in": "r²SCAN", "starting_structure": "a calculated one from the Open Quantum Materials Database"}, "values": {"mean_charges_e": {"Ti": 0.9, "In": -0.7, "Al": -0.06}, "charges_of_unlike_sites_e": {"In1": -0.36, "In2": -0.79}, "mean_basin_volumes_Å3": {"Ti": 13.8, "In": 23.8, "Al": 17.5}}, "ground_state": {"method": "r²SCAN", "program": "our DFT code", "energy_above_hull_meV_per_atom": 65, "magnetic_order": "antiferromagnetic", "kind_of_order_is_decided_in_this_method": false}, "notes_on_the_results": {"notes": ["The remaining notes are on the crystal's structure and ground state.", "The magnetic order is undecided, since the lowest states are too close to rank with confidence. Only some starts reach its moments, and DFT often gives such a metal moments that the real one lacks, so this one's may not be real."]}, "run_times": {"this_property": ["Our DFT code, r²SCAN single point with Bader charges (20 atoms, 256 k-points, spin-polarised): 44 s on 16 vCPUs (AMD EPYC)."]}}